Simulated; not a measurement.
{"formula": "Sr2CuAl", "space_group": "R3m", "property": "Bader charges", "method": {"name": "r²SCAN+rVV10, with Bader's analysis of the density", "program": "our DFT code", "known_error": "In our tests on over 100 crystals, our DFT code's and VASP's mean charges of an element differed by 0.01 e in the median, and by about 0.3 e at most, in perchlorates, where our DFT code's match a calculation with all the electrons."}, "notes": ["A Bader charge is not an oxidation state: in a salt it's usually smaller, and in an alloy it also counts how the atoms share the space.", "Our own script averages the atoms' charges, and gives any maximum of the density on a bond between two like atoms of a non-metal or metalloid to those atoms."], "caution": "Some of these results are doubtful; see the notes after them.", "values": {"mean_charges_e": null}, "structure": {"cell": {"a": 4.396, "c": 24.184}, "sites": [["Sr", "3a", 0, 0, 0], ["Sr", "3a", 0, 0, 0.174], ["Cu", "3a", 0, 0, 0.4201], ["Al", "3a", 0, 0, 0.7536]], "relaxed_in": "r²SCAN+rVV10", "starting_structure": "a calculated one from the Alexandria database"}, "ground_state": {"method": "r²SCAN+rVV10", "program": "our DFT code", "energy_above_hull_meV_per_atom": 69, "magnetic_order": "ferromagnetic", "kind_of_order_is_decided_in_this_method": false}, "notes_on_the_results": {"notes": ["A run for this analysis departs from the ground state's: a moment differs by 0.30 μB. So one of the two isn't converged, or they are in different states. For that reason its figures, which follow, don't count as the crystal's values.", "Bader charges, in e, as each element's mean: Sr +1.00, Cu −1.65 and Al −0.34.", "The atoms' regions have mean volumes, in Å³, of: Sr 34.9, Cu 31.7 and Al 33.5.", "The remaining notes are on the crystal's structure and ground state.", "The magnetic order is undecided, since no order with opposed spins was tried. DFT often gives a metal weak moments that the real one lacks, so this one's may not be real."]}, "run_times": {"this_property": ["Our DFT code, r²SCAN+rVV10 single point with Bader charges (4 atoms, 1,728 k-points, spin-polarised): 1.8 min on 16 vCPUs (AMD EPYC)."]}}